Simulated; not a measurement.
{"formula": "BaMg3(CO3)4", "space_group": "R32", "property": "point defect", "of": {"defect": "interstitial H"}, "method": {"name": "DD-RSH-CAM supercell at one k-point, with the atoms held where r²SCAN left them after a search in PBEsol, and corrected for its size", "program": "VASP 6.6.1, with our DFT code for the band gap and the permittivities, and pydefect 0.10.1 for the correction", "known_error": "Hydrogen's levels were 0.13 eV from measured ones on average in eight semiconductors, though in wide gaps it came out deep where a shallow state is also seen."}, "notes": ["Charges from +1 to −1 were calculated, in a supercell of 80 atoms whose images lie 9.6 Å apart. There, at one mean-value k-point, away from Γ, VASP relaxed eleven defect structures with PBEsol, and then, with r²SCAN, the best at each charge that the defect held. A relaxation stops, often at its first step in the second functional, once it is predicted to gain under 4 meV more in the first or 8 meV in the second, and that gain is counted. One that runs out of steps may have up to 50 meV left. The size correction (after Kumagai and Oba) uses a static permittivity of 8 to 20 by axis.", "Only its likeliest places were calculated, so a lower one may have been missed. Only the nearest neighbours are listed, so longer bonds may be left out.", "In our tests on nine oxides of Zn, Cd or main-group metals, DD-RSH-CAM's gap was always wider than the measured one, by 0.7 eV on average. So this gap may be too wide, and levels may lie nearer one edge or both than is given.", "The remaining notes are on the crystal's structure and ground state.", "The gap in r²SCAN is typically 20 to 30% too narrow, by our tests."], "caution": "Some of these results are doubtful; see the notes after them.", "values": {"host_band_gap_eV": 9.82, "stable_charges": [1, -1], "transition_levels": [{"charges": "+1/-1", "above_valence_band_eV": 5.64, "below_conduction_band_eV": 4.17}]}, "structure": {"cell": {"a": 9.638, "c": 8.128}, "sites": [["Ba", "3a", 0, 0, 0], ["Mg", "9d", 0.5488, 0, 0], ["C", "3b", 0, 0, 0.5], ["C", "9e", 0.4496, 0, 0.5], ["O", "9e", 0.5854, 0, 0.5], ["O", "9e", 0.8659, 0, 0.5], ["O", "18f", 0.0121, 0.2164, 0.2007]], "relaxed_in": "r²SCAN", "starting_structure": "a calculated one from the Alexandria database"}, "ground_state": {"method": "r²SCAN", "program": "our DFT code", "energy_above_hull_meV_per_atom": 36, "magnetic_order": "none"}, "notes_on_the_results": {"notes": ["VASP then ran DD-RSH-CAM on three of the defect's structures and on the perfect cell, with the atoms held. Those are the states that were stable in r²SCAN or might become so, and the hybrid hasn't tested any other charge. The valence-band top is the perfect cell's highest level, moved by r²SCAN's step from its k-point to the true top, and the gap of 9.8 eV is DD-RSH-CAM's by our DFT code. DD-RSH-CAM's share of exact exchange falls from 100% at short range to 37% at long range, which is the inverse of the crystal's electronic permittivity, and is half way between at 0.3 Å.", "As the Fermi level rises through the gap, the defect's charge goes from +1 to −1. (+1/−1) lies 5.64 eV above the valence-band top and 4.17 eV below the conduction-band bottom. It takes more than one electron at once (negative U), and there the charge 0 lies 1.22 eV higher.", "Counting from the valence-band top, the study from r²SCAN's energies, in HSE06's gap of 6.8 eV, has (+1/−1) at 3.59 eV. That puts (+1/−1) 3.22 eV below HSE06's conduction-band bottom.", "At a charge of +1, it has 1 O at 1.03 Å. At a charge of −1, it has 1 C at 1.11 Å.", "At a charge of −1, DD-RSH-CAM leaves a force of 0.9 eV/Å, net of any in the perfect cell, on an atom, so that state might gain up to some tenths of an eV by relaxing."]}, "run_times": {"this_property": ["Our DFT code, r²SCAN DFPT permittivity and Born charges with their ground state (20 atoms, 54 k-points, further k-points of its own for the field's response): 9 s on 16 vCPUs (AMD EPYC).", "Our DFT code, RPA@r²SCAN dielectric matrix at one q-point with its ground state (20 atoms, 4 k-points, 909 empty bands, 150 eV screening cutoff): 21 s on 16 vCPUs (Intel Xeon).", "Our DFT code, DD-RSH-CAM single point (20 atoms, 3×3×3 k-mesh): 39 s on 16 vCPUs (Intel Xeon).", "Our DFT code, DD-RSH-CAM's screened stand-in single point with band energies (20 atoms, 3×3×3 k-mesh, bands at 4 k-points): 30 s on 16 vCPUs (AMD EPYC).", "Our DFT code, r²SCAN single point (20 atoms, 54 k-points): 11 s on 4 vCPUs (AMD EPYC).", "Our DFT code, HSE06 single point with band energies (20 atoms, 3×3×3 k-mesh, bands at 4 k-points): 45 s on 16 vCPUs (AMD EPYC).", "Our DFT code, r²SCAN single point with band energies (20 atoms, 100 k-points, bands at 4 k-points): 13 s on 4 vCPUs (AMD EPYC).", "Our DFT code, r²SCAN DFPT Γ-point phonons, permittivity and Born charges with their ground state (20 atoms, 54 k-points, further k-points of its own for the field's response): 33 s on 16 vCPUs (AMD EPYC).", "pydefect, finite-size charge corrections, 13 runs: 2 s each on 4 vCPUs (Intel Xeon), summing to 26 s.", "Its runs, timed or not, include those on the perfect crystal, and the semilocal search for the defect's structures."]}}